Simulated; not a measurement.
{"title": "Ir dissolved in ZrN", "series": ["Guests in ZrN, between the sites", "Guests in ZrN, on the N site", "Guests in ZrN, on the Zr site", "Ir in conducting nitrides, between the sites", "Ir in conducting nitrides, on a metal's site", "Ir in conducting nitrides, on a non-metal's site"], "method": "Plane-wave PAW DFT in our DFT code, in a neutral periodic cell of the ideal crystal, of fixed size, at 0 K, with no zero-point energy or spin–orbit coupling. The learned potential PET-OMat-S 1.0 proposed starting structures, and gives none of the values. r²SCAN relaxed them with quicker settings: a 2×2×2 k-mesh, a smearing of 0.2 eV, coarser grids, larger cores for a host's late metals, and plane waves that fade out around 390 eV. r²SCAN's energies are single points at those structures, on a 6×6×6 mesh (interpolated from a coarser one) with that cutoff at 570 eV and a search for lower electronic and magnetic states, and are extrapolated from a smearing of 0.1 eV to none. PBEsol, RPBE and optB86b-vdW gave single points on the coarse mesh, with spin only where r²SCAN has moments and with those structures stretched to each one's own lattice, and take r²SCAN's correction for the mesh.", "definitions": "A solution energy is that of putting one guest atom in the crystal, and is positive where that costs energy. The guest comes from face-centred cubic Ir. A removed host atom goes to a reservoir at either of two limits. Each is where the host meets that pure element (hexagonal close-packed Zr; N₂ gas) or, if that comes first, where the other element's vacancies cost nothing. Each method has its own limits, which are named as in r²SCAN. These are outer bounds, which ignore antisites, the host's other compounds and any that the guest would form. A relaxation volume is by how much the defect would swell a free crystal, from the cell's pressure. The strain energy is roughly what that swelling would take off the solution energy, and hasn't been taken off. A route's highest saddle includes the making of any vacancy, and so is its activation energy in equilibrium, along its easiest direction. Routes and sites that aren't listed aren't compared, and may be lower.", "known_errors": "These solution energies haven't been checked against measurements. Interstitials' barriers in compounds haven't been checked against measurements. In compounds, activation energies were on average 51% off the measured ones, and 9 of 10 were too high. That misses our mark for the values. In tests, a final mesh 1.6 times as dense moved 9 solution energies by 0.03 eV on average (0.9% of their size, and 0.06 eV at most). Cells of twice the size moved 15 solution energies by 0.05 eV on average (1.4% of their size, and 0.19 eV at most). VASP in our DFT code's place moved 9 solution energies by 0.01 eV on average (0.3% of their size, and 0.03 eV at most).", "host": {"name": "ZrN", "structure": "rock salt", "space_group": "Fm-3m (225)", "r²SCAN lattice constants, Å": [4.586, 4.586, 4.586], "r²SCAN bulk modulus, GPa": 262, "supercell": "128 sites, at least 12.97 Å from their images", "formation energy, eV per atom": {"r²SCAN": -1.94, "PBEsol": -1.94, "RPBE": -1.54, "optB86b-vdW": -1.95}, "r²SCAN mean Bader charges, e": {"Zr": 1.98, "N": -1.98}, "r²SCAN chemical potentials, in eV from the pure elements'": {"Zr-rich (where N vacancies cost nothing)": {"Zr": -0.4, "N": -3.48}, "N-rich (where Zr vacancies cost nothing)": {"Zr": -2.62, "N": -1.26}}}, "sites": {"on the Zr site": {"solution energy, eV": {"against pure Zr": {"r²SCAN": 5.4, "PBEsol": 6.0, "RPBE": 5.22, "optB86b-vdW": 5.75}, "Zr-rich (where N vacancies cost nothing)": {"r²SCAN": 5.0, "PBEsol": 5.52, "RPBE": 4.77, "optB86b-vdW": 5.36}, "N-rich (where Zr vacancies cost nothing)": {"r²SCAN": 2.79, "PBEsol": 2.55, "RPBE": 2.8, "optB86b-vdW": 2.54}}, "agreement": "r²SCAN, PBEsol, RPBE and optB86b-vdW put its value against pure Zr from 5.22 to 6.00 eV, a spread of 14% of r²SCAN's value.", "in r²SCAN": {"guest's nearest atoms' distances, Å": {"N": [2.03, 2.04, 2.6, 2.61], "Zr": [2.54]}, "guest's Bader charge, e": -0.19, "guest's Bader volume, Å³": 17.9, "guest's moment, μB": 0.0, "relaxation volume, Å³": 4.6, "those distances in the perfect crystal, Å": {"N": [2.29, 2.29, 2.29, 2.29, 2.29, 2.29]}, "guest's distance from the site, Å": 0.82, "largest move of a host atom, Å": 0.23, "strain energy of the fixed cell, eV": 0.01, "atoms around the guest (x y z from it, Å)": "N -1.92 -0.66 -0.01; N 0.68 1.92 0.00; Zr -1.79 1.80 0.00; N 0.65 -0.62 2.44; N 0.64 -0.63 -2.45; Zr -1.65 -0.56 2.25; Zr -1.65 -0.56 -2.26; Zr 0.58 1.67 2.25; Zr 0.57 1.67 -2.26; N 0.63 -3.00 -0.01; N 3.02 -0.61 0.00; Zr -1.64 -2.85 0.00; Zr 2.88 1.66 -0.01; N -1.73 1.75 2.31; N -1.73 1.75 -2.31"}}, "on the N site": {"solution energy, eV": {"against pure N": {"r²SCAN": 6.21, "PBEsol": 6.59, "RPBE": 5.49, "optB86b-vdW": 6.38}, "Zr-rich (where N vacancies cost nothing)": {"r²SCAN": 2.73, "PBEsol": 3.19, "RPBE": 2.86, "optB86b-vdW": 2.88}, "N-rich (where Zr vacancies cost nothing)": {"r²SCAN": 4.95, "PBEsol": 6.16, "RPBE": 4.83, "optB86b-vdW": 5.7}}, "agreement": "r²SCAN, PBEsol, RPBE and optB86b-vdW put its value against pure N from 5.49 to 6.59 eV, a spread of 18% of r²SCAN's value.", "in r²SCAN": {"guest's nearest atoms' distances, Å": {"Zr": [2.48, 2.48, 2.48, 2.48, 2.48, 2.48]}, "guest's Bader charge, e": -1.98, "guest's Bader volume, Å³": 21.7, "guest's moment, μB": 0.0, "relaxation volume, Å³": 17.1, "those distances in the perfect crystal, Å": {"Zr": [2.29, 2.29, 2.29, 2.29, 2.29, 2.29]}, "guest's distance from the site, Å": 0.0, "largest move of a host atom, Å": 0.18, "strain energy of the fixed cell, eV": 0.15, "atoms around the guest (x y z from it, Å)": "Zr 0.00 -2.48 0.00; Zr 2.48 0.00 0.00; Zr 0.00 0.00 2.48; Zr 0.00 0.00 -2.48; Zr 0.00 2.48 0.00; Zr -2.48 0.00 0.00; N 2.33 0.00 2.33; N -2.33 -2.33 0.00; N 0.00 2.33 2.33; N 2.33 2.33 0.00; N -2.33 0.00 -2.33; N 0.00 -2.33 -2.33; N 2.33 -2.33 0.00; N 0.00 -2.33 2.33; N -2.33 0.00 2.33; N -2.33 2.33 0.00; N 2.33 0.00 -2.33; N 0.00 2.33 -2.33"}}, "added, as an interstitial": {"solution energy, eV": {"r²SCAN": 8.4, "PBEsol": 8.95, "RPBE": 8.17, "optB86b-vdW": 8.66}, "agreement": "r²SCAN, PBEsol, RPBE and optB86b-vdW put it from 8.17 to 8.95 eV, a spread of 9% of r²SCAN's value.", "in r²SCAN": {"form": "The guest is on a site of N, 0.12 Å from its centre. An atom of N lies off the sites, 1.98 Å from the guest.", "guest's nearest atoms' distances, Å": {"N": [1.98], "Zr": [2.42, 2.42, 2.42]}, "guest's Bader charge, e": -1.52, "guest's Bader volume, Å³": 20.1, "guest's moment, μB": 0.0, "relaxation volume, Å³": 27.3, "atoms around the guest (x y z from it, Å)": "N 1.14 -1.14 1.14; Zr -2.42 -0.06 0.07; Zr 0.07 -0.06 -2.42; Zr 0.06 2.42 0.06; Zr 2.57 -0.06 0.07; Zr 0.07 -0.06 2.57; Zr 0.06 -2.57 0.06; N 0.07 2.29 -2.29; N -2.29 2.29 0.07; N -2.30 -0.08 -2.30; N 0.07 -2.41 -2.25; N -2.25 -2.41 0.07; N 2.41 2.25 0.07; N 0.07 2.25 2.41; N 2.41 -0.07 -2.25; N -2.25 -0.07 2.41", "strain energy of the fixed cell, eV": 0.39}}}, "compared": {"Zr-rich (where N vacancies cost nothing)": {"lowest of these sites": {"r²SCAN": "N site", "PBEsol": "N site", "RPBE": "N site", "optB86b-vdW": "N site"}, "each route's highest saddle over the guest on its lowest site, or in a pair with a vacancy where that lies lower, eV": {"as an interstitial": {"r²SCAN": 6.88, "PBEsol": 6.67, "RPBE": 6.39, "optB86b-vdW": 6.82}, "by Zr vacancies": {"r²SCAN": 7.01, "PBEsol": 7.87, "RPBE": 6.18, "optB86b-vdW": 7.82}, "by N vacancies": {"r²SCAN": 3.37, "PBEsol": 3.49, "RPBE": 3.09, "optB86b-vdW": 3.43}}, "such a pair's depth under the lowest site, with its vacancy paid for and with no clusters, eV": {"on N sites": {"r²SCAN": 0.02, "PBEsol": 0.03, "RPBE": 0.02, "optB86b-vdW": 0.02}}, "lowest of these routes": {"r²SCAN": "by N vacancies", "PBEsol": "by N vacancies", "RPBE": "by N vacancies", "optB86b-vdW": "by N vacancies"}}, "N-rich (where Zr vacancies cost nothing)": {"lowest of these sites": {"r²SCAN": "Zr site", "PBEsol": "Zr site", "RPBE": "Zr site", "optB86b-vdW": "Zr site"}, "each route's highest saddle over the guest on its lowest site, or in a pair with a vacancy where that lies lower, eV": {"as an interstitial": {"r²SCAN": 6.89, "PBEsol": 7.39, "RPBE": 6.54, "optB86b-vdW": 7.26}, "by Zr vacancies": {"r²SCAN": 2.6, "PBEsol": 2.64, "RPBE": 2.4, "optB86b-vdW": 2.62}, "by N vacancies": {"r²SCAN": 7.81, "PBEsol": 10.15, "RPBE": 7.19, "optB86b-vdW": 9.5}}, "such a pair's depth under the lowest site, with its vacancy paid for and with no clusters, eV": {"on Zr sites": {"r²SCAN": 0.08, "PBEsol": 0.11, "RPBE": 0.11, "optB86b-vdW": 0.12}}, "lowest of these routes": {"r²SCAN": "by Zr vacancies", "PBEsol": "by Zr vacancies", "RPBE": "by Zr vacancies", "optB86b-vdW": "by Zr vacancies"}}}, "run_times": ["r²SCAN relaxation of the perfect supercell, in our DFT code (128 atoms): 57 s on 16 vCPUs (AMD EPYC).", "r²SCAN single points at the full cutoff, on the fine mesh with a search for lower electronic states, and on the coarse mesh, in our DFT code (128 atoms): 404 s on 32 vCPUs (AMD EPYC).", "single points in PBEsol, RPBE, optB86b-vdW, in our DFT code (128 atoms): 198 s on 8 vCPUs (AMD EPYC).", "relaxations of a reference crystal or molecule in each functional, in our DFT code, 8 runs (1 to 2 atoms): 7 to 32 s each on 8 vCPUs (AMD EPYC, Intel Xeon).", "a search for single sites' forms with the learned potential PET-OMat-S 1.0, which only proposes structures, 2 runs (128 atoms): 66 to 68 s each on 4 vCPUs (Intel Xeon).", "r²SCAN relaxations of one site, in our DFT code, 2 runs (128 atoms): 264 to 308 s each on 8 vCPUs (AMD EPYC 9755).", "r²SCAN single points at the full cutoff, on the fine mesh with a search for lower electronic states, and on the coarse mesh, in our DFT code, 5 runs (128 to 129 atoms): 36 to 48 s each on one H100.", "single points in PBEsol, RPBE, optB86b-vdW, in our DFT code, 3 runs (128 to 129 atoms): 11 to 21 s each on one H100.", "a search for forms and paths with the learned potential PET-OMat-S 1.0, which only proposes structures (129 atoms): 1,369 s on 8 vCPUs (AMD EPYC).", "a stretch of the search for the lowest path, which is many r²SCAN relaxations and elastic bands, in our DFT code (129 atoms): 158 s on one H100."]}